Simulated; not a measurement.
{"formula": "Cd3AsCl3", "space_group": "Pnma", "property": "electric field gradients and quadrupole couplings", "method": {"name": "r²SCAN+rVV10", "program": "dft", "known_error": "In our tests on 74 crystals, 83 quadrupole couplings of various elements lay typically 10% from the measured ones, and within 25% four times in five, though small ones can be far off."}, "notes": ["The gradients are for atoms at rest. Vzz is the tensor's principal value of largest size. A coupling is the size of eQVzz/h, for the isotope's tabulated quadrupole moment Q (Stone, IAEA, INDC(NDS)-0833, 2021). A site's number counts its element's sites in the structure's order.", "The remaining notes are on the crystal's structure and ground state.", "The gap in r²SCAN+rVV10 is typically 20 to 30% too narrow, by our tests."], "caution": "Some of these results are doubtful; see the notes after them.", "values": {"sites": {"Cd1": {"Vzz_1e21_V_per_m2": -32.1, "asymmetry": 0.1}, "Cd2": {"Vzz_1e21_V_per_m2": -14.9, "asymmetry": 0.17}, "Cd3": {"Vzz_1e21_V_per_m2": -18.2, "asymmetry": 0.22}, "As": {"Vzz_1e21_V_per_m2": 3.16, "asymmetry": 0.46, "isotope": "75As", "quadrupole_coupling_size_MHz": 23.7, "highest_NQR_line_MHz": 12.3}, "Cl1": {"Vzz_1e21_V_per_m2": 8.18, "asymmetry": 0.88, "Vzz_axis": "at 18° to its shortest bond (to Cd)", "isotope": "35Cl", "quadrupole_coupling_size_MHz": 16.2, "highest_NQR_line_MHz": 9.06}, "Cl2": {"Vzz_1e21_V_per_m2": 6.13, "asymmetry": 0.93, "Vzz_axis": "at 18° to its shortest bond (to Cd)", "isotope": "35Cl", "quadrupole_coupling_size_MHz": 12.1, "highest_NQR_line_MHz": 6.87}}}, "structure": {"cell": {"a": 13.183, "b": 8.056, "c": 7.042}, "sites": [["Cd", "4a", 0, 0, 0], ["Cd", "4c", 0.0874, 0.25, 0.5066], ["Cd", "4c", 0.26, 0.25, 0.0053], ["As", "4c", 0.0829, 0.25, 0.1496], ["Cl", "4c", 0.4167, 0.25, 0.8009], ["Cl", "8d", 0.1692, 0.0186, 0.7035]], "relaxed_in": "r²SCAN+rVV10", "starting_structure": "a measured one from the Crystallography Open Database"}, "ground_state": {"method": "r²SCAN+rVV10", "program": "dft", "energy_above_hull_meV_per_atom": 11, "magnetic_order": "none"}, "notes_on_the_results": {"notes": ["By Löwdin's projections, Cl1's p orbital along the axis of Vzz holds 1.83 electrons, and the two across it 1.94 each on average; Cl2's p orbital along the axis of Vzz holds 1.86 electrons, and the two across it 1.93 each on average. These counts move charge from anions to cations, so they compare only between sites with like neighbours, and to about 0.03 electron. In our tests an imbalance of under 0.2 electron followed the gradient poorly.", "Where the asymmetry is near 1, Vzz's sign and axis say little."]}, "run_times": {"this_property": ["r²SCAN+rVV10 single point with electric field gradients (28 atoms, 72 k-points): 23 s on 16 vCPUs (AMD EPYC).", "r²SCAN+rVV10 single point (28 atoms, 72 k-points): 42 s on 16 vCPUs (AMD EPYC).", "Together these used 17 vCPU-minutes."]}}